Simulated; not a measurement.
{"formula": "Ti3Ga2Al", "space_group": "Cmmm", "property": "surface energy and work function", "of": {"face": "(1 1 0)", "termination": "half a plane of Al, with Ti at 0.63 Å beneath it as cut"}, "method": {"name": "r²SCAN on a slab", "program": "dft", "known_error": "In our r²SCAN tests, work functions were 0.2 eV too low on average and up to 0.7 (37 faces of 16 crystals), and five elements' mean surface energies within 21% of measurement; compounds' are untested."}, "notes": ["The surface stress is rough: in our test on one face of a metal, it went from 0.8 to 1.9 N/m with the mesh and the thickness.", "The cut leaves half of one plane on each side, and a face that ends in a whole plane can have very different values.", "The cut breaks 16.0 Ti–Al (2.81 to 2.82 Å), 16.0 Ti–Ga (2.81 Å), 12.0 Ti–Ti (2.78 to 2.80 Å), 8.0 Ga–Al (2.78 Å) and 4.0 Ga–Ga (2.84 Å) bonds per nm², for the two new faces together.", "The slab is bare and stoichiometric. A learned potential (PET-OMat) chose its cut and starting positions, from which r²SCAN relaxed it. A reconstruction may have been missed, and no other thickness was tried."], "structure": {"cell": {"a": 3.952, "b": 11.873, "c": 3.996}, "sites": [["Ti", "2a", 0, 0, 0], ["Ti", "4i", 0, 0.3324, 0], ["Ga", "4j", 0, 0.1644, 0.5], ["Al", "2c", 0.5, 0, 0.5]], "relaxed_in": "r²SCAN", "starting_structure": "a guess, made by putting other elements into another crystal's structure, and relaxing or resizing it with learned potentials", "slab": {"atoms": 48, "thickness_A": 15.0, "surface_cell": {"a": 7.42, "b": 7.42, "gamma": 65.1}}}, "values": {"surface_energy_J_per_m2": 1.93, "work_function_eV": 4.04, "tensile_surface_stress_averaged_over_directions_N_per_m": 1.9, "outer_atoms_move_out_from_slab_middle_A": {"Al": -0.1}}, "ground_state": {"method": "r²SCAN", "program": "dft", "energy_above_hull_meV_per_atom": 6, "magnetic_order": "none"}, "notes_on_the_results": {"notes": ["Another cut of this face gives 1.97 J/m², as the mean of its two sides."]}, "run_times": {"this_property": ["The learned potential PET-OMat, first guess at the structure, which DFT may not use (6 atoms): 7 s on 4 vCPUs (Intel Xeon).", "The learned potential PET-OMat, screening and relaxations of candidate slabs, 3 runs (at most 112 atoms): from 35 s (1 face) to 3.4 min (13 faces) on 16 vCPUs, summing to 4.6 min.", "r²SCAN relaxation in a fixed cell, 4 runs (cell with vacuum): from 22 s (18 atoms, 100 k-points, 4 steps) to 80 s (24 atoms, 60 k-points, 4 steps) on 16 vCPUs (Intel Xeon), summing to 3.9 min.", "r²SCAN single point, 8 runs: from 9 s (6 atoms, 2,268 k-points) to 96 s (24 atoms, 196 k-points, cell with vacuum) on 16 vCPUs (Intel Xeon), summing to 5.1 min.", "Together these used 3.6 vCPU-hours.", "These runs were for 4 cuts of its faces together."]}}